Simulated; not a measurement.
{"property": "migration barrier of a dopant or an impurity", "host": "ZnO", "host_structure": "wurtzite", "guest": "V", "defect": "interstitial V", "charge": 3, "unpaired_electrons": 2, "choice_of_charge": "A rough first look in r²SCAN tried the charges +5, +4, +3 and +2. This one was taken as the lowest of those over part of the gap. It needn't be the stable one at a given Fermi level.", "definition": "The highest point of the lowest path that was found on which the guest can travel without end in at least one direction, counted from the defect's lowest form (a form is a relaxed local minimum), at a fixed charge and spin. As for diffusion in equilibrium, the path needn't pass through that form, though a guest that starts there has to get out of it first. The guest may take a host atom's site while that atom stays beside it (within 3.3 Å for the lowest form, unless the path has a lower one, and about 4.7 Å on the way, or 0.3 Å more in the larger cell). It leaves out the energy to form the defect, and any trapping at others.", "method": "Plane-wave PAW DFT in our DFT code, on the host's r²SCAN lattice, with the supercell fixed and all atoms free. Forms were relaxed from many starts and joined by climbing-image elastic bands, in r²SCAN at 420 eV, in 96 sites with one mean-value k-point. The search then went on from its low forms and hops in 300 sites with one mean-value k-point. In all it took 128 relaxations and 95 bands in r²SCAN. r²SCAN's barrier is from single points on the deciding structures, at 520 eV with 2×2×2 k-points. HSE06's adds to each of those the change from r²SCAN to HSE06 in the 96-site cell, where both relaxed the forms and the bands. HSE06 had no search of its own. The number of unpaired electrons was held, and a path on which it changes could be lower. A charged cell has a uniform background, and no correction, which would nearly cancel in a barrier. There is no zero-point, thermal, spin–orbit or added dispersion term.", "known_errors": "Against measured barriers of interstitials, r²SCAN missed 13 in covalent semiconductors, mostly silicon, by 0.11 eV on average (at worst 0.75 too low); 5 of H, Li and He in TiO₂, SnO₂ and In₂O₃ by 0.42 eV on average (at worst 1.15 too low); and 10 loosely measured ones, most in nitrides, by 0.43 eV on average (at worst 1.15 too low). HSE06 did about as well. None was of a halogen or in HfO₂, ZrO₂ or Al₂O₃, and a measured barrier can include trapping or be along a harder direction. The search can miss a lower form or path. A second one, with other random starts and twice the effort, moved 3 of 97 barriers by over 0.1 eV. VASP, on the same structures, came within 0.02 eV of 18 r²SCAN barriers of closed-shell defects in hosts with a gap, on average, and 0.11 at worst.", "doubts": ["Some of these results are doubtful; see the notes after them."], "migration_barrier_eV": {"r2SCAN": 1.16, "HSE06": 1.27}, "r2SCAN_barrier_is_for_travel": "in all three dimensions, to within about 0.05 eV", "directions": {"about": "These are r²SCAN's as relaxed, and those by extent count from form A. Directions and planes are in the conventional cell, and stand for their equivalents, which together may span more dimensions than one path does. All but the lowest had a lighter search, and so are upper bounds.", "r2SCAN_barriers_by_extent_of_travel_eV": {"within the (0 0 1) plane": 1.16, "in all three dimensions": 1.17}}, "path": {"about": "Structures and energies here are r²SCAN's as relaxed, before the final single points, and energies count from form A. A letter stands for all of a form's copies by symmetry, and a hop may be taken either way. Up to five of the lowest forms are listed, with those on the path. Other atoms than those named may lie well off their sites.", "forms": {"A": {"r2SCAN_energy_eV": 0.0, "is": "V on a site of Zn, with a displaced Zn atom 2.7 Å from it. Nearest to the guest are 4 O at 1.88 to 1.96 Å."}, "B": {"r2SCAN_energy_eV": 0.02, "is": "V on a site of Zn, with a displaced Zn atom 3.0 Å from it. Nearest to the guest are 4 O at 1.88 to 1.95 Å."}, "C": {"r2SCAN_energy_eV": 0.26, "is": "V between the sites. Nearest to the guest are 6 O at 1.88 to 2.35 Å."}, "D": {"r2SCAN_energy_eV": 0.27, "is": "V on a site of Zn, with a displaced Zn atom 2.7 Å from it. Nearest to the guest are 4 O at 1.85 to 1.97 Å."}, "E": {"r2SCAN_energy_eV": 0.29, "is": "V 0.6 Å from a site of Zn, with a displaced Zn atom 2.6 Å from it. Nearest to the guest are 4 O at 1.86 to 2.11 Å."}, "F": {"r2SCAN_energy_eV": 0.31, "is": "V between the sites. Nearest to the guest are 6 O at 1.93 to 2.21 Å."}}, "hops": [{"hop": 1, "between": ["C", "A"], "largest_moves": "Zn by 2.0 Å and V by 1.8 Å", "r2SCAN_energies_along_it_eV": [0.26, 0.32, 0.64, 0.95, 1.16, 0.36, 0.0], "is_the_highest": true, "its_moments_or_occupations_change_on_the_way": true}, {"hop": 2, "between": ["C", "F"], "largest_moves": "Zn by 0.6 Å", "r2SCAN_energies_along_it_eV": [0.26, 0.28, 0.26, 0.3, 0.31]}, {"hop": 3, "between": ["A", "A"], "largest_moves": "Zn by 0.8 Å, Zn by 0.8 Å and Zn by 0.8 Å", "r2SCAN_energies_along_it_eV": [0.0, 0.06, 0.12, 0.06, 0.0]}], "a_sequence_of_hops_that_repeats": [1, 2, 2, 1, 3], "at_the_highest_saddle": "Nearest to the guest are 3 O at 1.85 to 1.88 Å."}, "r2SCAN_as_relaxed_by_sites_in_the_supercell_eV": {"96": 1.19, "300": 1.16, "96, for the larger cell's form and saddle": 1.17}, "structures": {"about": "The cells are the host's r²SCAN ones. The atoms are those within 4.5 Å of the guest, in Å from it, as r²SCAN relaxed them. The saddle needn't lie beside the lowest form.", "space_group": "P6_3mc (186)", "conventional_cell_ang": [[3.235, 0.0, 0.0], [-1.618, 2.802, 0.0], [0.0, 0.0, 5.211]], "supercell_ang": [[0.0, 0.0, -15.634], [8.088, -14.008, 0.0], [-8.088, -14.008, 0.0]], "lowest_form": ["V 0.00 0.00 0.00", "O -0.08 -0.06 1.88", "O 1.50 0.84 -0.76", "O -0.17 -1.84 -0.57", "O -1.63 0.70 -0.85", "Zn -1.44 -1.30 -1.94", "Zn 1.60 0.89 2.53", "Zn 1.55 2.78 -0.16", "Zn -1.74 0.88 2.53", "Zn 3.21 -0.10 -0.15", "Zn -0.07 -1.98 2.54", "Zn -1.72 2.74 -0.18", "Zn 1.51 0.83 -2.78", "Zn 1.53 -2.90 -0.17", "O -0.19 -0.16 -3.33", "Zn -3.40 -0.07 -0.11", "Zn -1.76 -3.04 0.05", "Zn -1.79 1.03 -2.91", "O 1.52 2.71 1.80", "O 3.13 -0.09 1.81", "O -1.70 2.68 1.77", "O 1.51 -2.87 1.80", "O -0.10 3.62 -0.81", "O 3.12 -1.95 -0.81", "O -3.31 -0.09 1.83", "O -3.19 -1.91 -0.91", "O -1.71 -2.88 1.94", "Zn 0.11 -2.08 -3.73", "Zn -0.09 3.66 2.43", "Zn 3.15 -1.96 2.45"], "highest_saddle": ["V 0.00 0.00 0.00", "O -0.80 -0.43 1.61", "O -0.72 1.34 -1.05", "O 0.81 -1.39 -0.97", "O 2.16 -0.39 1.32", "Zn 2.63 -0.43 -0.63", "Zn 0.92 2.53 -0.53", "O 0.73 2.32 1.43", "Zn -0.73 -1.92 -1.99", "Zn 0.82 -1.49 2.30", "Zn -0.89 1.54 2.26", "O 2.41 1.42 -1.18", "O -2.48 -1.49 -1.30", "Zn -2.45 2.33 -0.50", "Zn -0.83 1.34 -3.11", "Zn 2.38 1.44 2.10", "Zn 0.91 -3.40 -0.36", "Zn -2.50 -1.39 2.11", "O -2.46 2.34 1.46", "O 0.77 -3.28 1.55", "O -0.86 -0.61 -3.64", "Zn -4.03 -0.46 -0.56", "Zn -2.58 -3.30 -0.46", "O -0.81 -3.98 -1.23", "Zn 0.95 -1.38 -3.90", "Zn 2.43 1.47 -3.17", "O -4.06 -0.46 1.41", "O -2.47 -3.25 1.47", "O -4.03 1.41 -1.17", "O 0.75 2.30 -3.73", "O -0.85 1.41 4.17", "O 0.77 -1.40 4.20"]}, "notes_on_the_results": {"doubts": ["In r²SCAN a form with the displaced host atom further from the guest, or the host further rearranged, lies up to 0.3 eV below the lowest compact form. It isn't the zero here, so the barrier may be too low by that much, or the defect may break up before it travels."]}, "warnings_in_any_run_including_those_set_aside": {"cutoff_below_recommended": "The cutoff of 420 eV is below the recommended 500 eV.", "changed_orbitals": "An atom's p, d or f electrons moved to other orbitals or atoms between two SCF runs.", "changed_spin": "The magnetic moment of an atom or the cell changed by 0.5 Bohr magnetons between two SCF runs.", "neb_end_point": "The first end point is at least 0.049 eV higher than another geometry on the same side of the energy maximum, so the barrier from this end point is underestimated.", "neb_electronic_states": "The barrier may be based on energies from two different electronic states.", "barrier_in_doubt": "The path is highest at an end point, so it has no barrier, to the accuracy of force_tolerance."}, "run_times": ["a first look at one charge, with several r²SCAN relaxations side by side, in our DFT code (97 atoms): 758 s on 16 vCPUs (AMD EPYC).", "a stretch of the search, which is many r²SCAN relaxations and elastic bands, in our DFT code, 6 runs (97 atoms): 1,374 to 7,006 s each on 16 vCPUs (AMD EPYC).", "r²SCAN single point, in our DFT code, 4 runs (97 atoms): 14 to 59 s each on 16 vCPUs (AMD EPYC).", "a stretch of the search, which is many r²SCAN relaxations and elastic bands, in our DFT code, 5 runs (301 atoms): 6,716 to 8,109 s each on 32 vCPUs (AMD EPYC).", "r²SCAN single point, at the higher cutoff and on the finer mesh, in our DFT code, 3 runs (301 atoms): 754 to 1,112 s each on 16 vCPUs (AMD EPYC).", "r²SCAN single point, at the higher cutoff and on the finer mesh, in our DFT code (301 atoms): 720 s on 32 vCPUs (AMD EPYC).", "relaxations in r²SCAN and then in HSE06, in our DFT code, 2 runs (97 atoms): 236 to 279 s each on 16 vCPUs (AMD EPYC).", "elastic bands in r²SCAN and then in HSE06, with their ends' relaxations, in our DFT code (97 atoms): 2,240 s on 16 vCPUs (AMD EPYC).", "HSE06 single point, in our DFT code (97 atoms): 230 s on 16 vCPUs (AMD EPYC)."]}